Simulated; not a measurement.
{"formula": "PmTb2HoN4", "space_group": "P2/m", "property": "relaxed structure and formation energy", "method": {"name": "r²SCAN", "program": "our DFT code", "known_error": "On compounds of trivalent lanthanides with 4f in the core in our tests, it missed measured volumes by 1.5% and five formation enthalpies by 0.1 eV per atom on average. Its competing phases and elements may have used any of our builds. Put on one zero, their energies agreed within 0.13 meV per atom in nine of ten, but about one magnetic run in fifty ended in another state."}, "notes": ["A learned potential took the relaxation's first steps, and DFT finished it. No distortion of lower symmetry was looked for, except any that an order of spins or orbitals brings, so the crystal may be unstable against one.", "The hull is built from a list of measured and predicted phases of these elements, in the same method. Most of those were relaxed by a learned potential and then loosely by DFT, which in a few left the potential's cell as it was.", "The density takes Pm's mass number as 145.", "A label such as Tb1 counts that element's sites, in the structure's order.", "Our list of phases has no other structure of this formula, so none was compared.", "Pm, Tb and Ho are calculated as trivalent, with their 4f electrons held in the core, so those moments and levels are left out. Their PAW files are pslibrary's, regenerated with an added f projector that was set by agreement with VASP.", "Holding 4f in the core leaves false steps in formation energy from one lanthanide to the next. The energy above the hull mostly cancels these steps. A frozen 4f shell overstates the lanthanides' contraction. In our r²SCAN tests against measured cells, insulators' volumes were typically 2% too large with Pr or Nd and 1 to 2% too small with Dy to Tm, against 0.5% too large with Y, La or Lu.", "Promethium has no stable isotope, so this crystal is radioactive."], "caution": "Some of these results are doubtful; see the notes after them.", "structure": {"cell": {"a": 6.067, "b": 3.503, "c": 6.069, "beta": 109.46}, "sites": [["Pm", "1a", 0, 0, 0], ["Tb", "1e", 0.5, 0.5, 0], ["Tb", "1g", 0.5, 0, 0.5], ["Ho", "1f", 0, 0.5, 0.5], ["N", "2m", 0.2505, 0, 0.7454], ["N", "2n", 0.2541, 0.5, 0.2563]], "relaxed_in": "r²SCAN", "before_relaxation": {"source": "a calculated one from the Alexandria database", "space_group": "P2/m", "cell": {"a": 6.089, "b": 3.517, "c": 6.09, "beta": 109.43}, "sites": [["Pm", "1a", 0, 0, 0], ["Tb", "1e", 0.5, 0.5, 0], ["Tb", "1g", 0.5, 0, 0.5], ["Ho", "1f", 0, 0.5, 0.5], ["N", "2m", 0.2505, 0, 0.7457], ["N", "2n", 0.2539, 0.5, 0.2558]]}}, "values": {"formation_energy_eV_per_atom": -1.88, "energy_above_hull_meV_per_atom": 18, "band_gap_eV": 0.26, "gap_is_direct": true, "least_direct_gap_eV": 0.26, "density_g_per_cm3": 9.34, "volume_Å3_per_atom": 15.2, "magnetic_order_without_4f_moments": "none", "dimensions_of_bonding": 3, "is_polar": false, "nearest_neighbours_Å": {"Tb–N": 2.45, "Ho–N": 2.47, "Pm–N": 2.5}, "neighbours": {"Pm": "6 N at 2.50 Å, 2 Pm at 3.50 Å, 6 Tb at 3.50 Å and 4 Ho at 3.50 Å [PmN₆ octahedron]", "Tb1": "6 N at 2.49 Å, 6 Tb at 3.50 Å, 4 Pm at 3.50 Å and 2 Ho at 3.50 Å [TbN₆ octahedron]", "Tb2": "6 N at 2.45 Å, 6 Tb at 3.50 Å, 4 Ho at 3.50 Å and 2 Pm at 3.50 Å [TbN₆ octahedron]", "Ho": "6 N at 2.47 Å, 2 Ho at 3.50 Å, 6 Tb at 3.50 Å and 4 Pm at 3.50 Å [HoN₆ octahedron]", "N1": "3 Tb (1 at 2.45 and 2 at 2.49 Å), 2 Ho at 2.47 Å and 1 Pm at 2.50 Å", "N2": "3 Tb (2 at 2.45 and 1 at 2.49 Å), 1 Ho at 2.47 Å and 2 Pm at 2.50 Å"}, "lowest_mixture_of_other_formulas": [{"formula": "TbN", "space_group": "Fm-3m", "share_of_atoms": 0.5, "formation_energy_eV_per_atom": -1.939, "structure_is_from": "the Materials Project"}, {"formula": "HoN", "space_group": "Fm-3m", "share_of_atoms": 0.25, "formation_energy_eV_per_atom": -2.043, "structure_is_from": "the Materials Project"}, {"formula": "PmN", "space_group": "Fm-3m", "share_of_atoms": 0.25, "formation_energy_eV_per_atom": -1.671, "structure_is_from": "the Materials Project"}], "energy_above_that_mixture_meV_per_atom": 18}, "notes_on_the_results": {"notes": ["With a gap as narrow as this crystal's, r²SCAN can put the wrong valley lowest, as it does in Ge.", "Through its 6 N, Pm shares edges with 2 Pm, 6 Tb and 4 Ho, and corners with 6 Tb. Through its 6 N, Tb1 shares edges with 4 Pm, 6 Tb and 2 Ho, and corners with 6 Ho. Through its 6 N, Tb2 shares edges with 2 Pm, 6 Tb and 4 Ho, and corners with 6 Pm. Through its 6 N, Ho shares edges with 4 Pm, 6 Tb and 2 Ho, and corners with 6 Tb.", "The formation energy is relative to double hcp Pm, hcp Tb (taken without spin, though weak 5d moments would lower that metal by about 20 meV per atom in r²SCAN with 4f frozen), hcp Ho (taken without spin, though weak 5d moments would lower that metal by about 20 meV per atom in r²SCAN with 4f frozen) and N₂ molecules.", "No moments survive from a start with parallel spins.", "The band gap is direct, at Γ. The conduction bands are as low at the zone-boundary point k = (0.5, 0.5, −0.5), to within 0.01 eV. Here k is in the reciprocal axes of the conventional cell.", "In r²SCAN, a gap as narrow as this crystal's is often half the real one, or less."]}, "run_times": {"relaxation_and_ground_state": ["The learned potential PET-OMat, first guess at the structure, which DFT may not use (8 atoms): 7 s on 4 vCPUs (AMD EPYC).", "Our DFT code, r²SCAN single point, 5 runs (8 atoms): from 8 s (96 k-points, light settings) to 15 s (324 k-points) on 4 vCPUs (Intel Xeon), summing to 60 s.", "Our DFT code, r²SCAN relaxation (8 atoms, 144 k-points, 6 steps): 12 s on 4 vCPUs (Intel Xeon).", "Our DFT code, r²SCAN single point with band energies (8 atoms, 225 k-points, bands at 311 k-points): 10 s on 16 vCPUs (Intel Xeon).", "Our DFT code, r²SCAN single point with band energies (8 atoms, 225 k-points, bands at 23 k-points): 16 s on 4 vCPUs (Intel Xeon).", "Together these used 9.0 vCPU-minutes."]}}